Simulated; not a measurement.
{"formula": "Rb3Ba2PaS6", "space_group": "C2/m", "property": "Bader charges", "method": {"name": "r²SCAN+rVV10, with Bader's analysis of the density", "program": "our DFT code", "known_error": "In our tests on over 100 crystals, our DFT code's and VASP's mean charges of an element differed by 0.01 e in the median, and by about 0.3 e at most, in perchlorates, where our DFT code's match a calculation with all the electrons."}, "notes": ["A Bader charge is not an oxidation state: in a salt it's usually smaller, and in an alloy it also counts how the atoms share the space.", "Our own script averages the atoms' charges, and gives any maximum of the density on a bond between two like atoms of a non-metal or metalloid to those atoms.", "The values leave out spin–orbit coupling.", "The remaining notes are on the crystal's structure and ground state.", "Few compounds of Pa have been made, so a missing competing phase is likelier than usual.", "The gap in r²SCAN+rVV10 is typically 20 to 30% too narrow, by our tests.", "With spin–orbit coupling a gap in r²SCAN+rVV10 is usually too narrow, so it needn't be nearer the real one than the gap without."], "structure": {"cell": {"a": 7.67, "b": 13.24, "c": 7.943, "beta": 108.9}, "sites": [["Rb", "2a", 0, 0, 0], ["Rb", "4g", 0, 0.3277, 0], ["Ba", "4h", 0, 0.166, 0.5], ["Pa", "2d", 0, 0.5, 0.5], ["S", "4i", 0.2816, 0, 0.7033], ["S", "8j", 0.2123, 0.3554, 0.703]], "relaxed_in": "r²SCAN+rVV10", "starting_structure": "a calculated one from the Alexandria database"}, "values": {"mean_charges_e": {"Rb": 0.8, "Ba": 1.47, "Pa": 2.37, "S": -1.29}, "mean_basin_volumes_Å3": {"Rb": 29.5, "Ba": 27.7, "Pa": 19.1, "S": 36.3}}, "ground_state": {"method": "r²SCAN+rVV10", "program": "our DFT code", "energy_above_hull_meV_per_atom": 0, "magnetic_order": "none"}, "run_times": {"this_property": ["Our DFT code, r²SCAN+rVV10 single point with Bader charges (12 atoms, 96 k-points): 19 s on 16 vCPUs (Intel Xeon)."]}}